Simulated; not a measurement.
{"material": "amorphous SiO₂/largely crystalline HfO₂ with an oxide layer of 75% Li and 25% Sc", "family": "dipole layers between amorphous silica and largely crystalline hafnia", "design": {"dopant": "Li", "codopant": "Sc", "share": 25}, "added_cations_1e14_per_cm2": {"Li": 5.44, "Sc": 1.81}, "method": "Learned potentials made this structure. NEP89 quenched the two films, and PET-MAD relaxed them, and then, with every mass set to 25 u, melted the middle of the stack at 5000 K, held it at 3200 K for 4.5 ps, cooled it to 1400 K in 9 ps and then to 100 K, and relaxed it. r²SCAN at 500 eV (PAW, Γ point, dipole correction) then relaxed it for up to 12 steps, towards 0.12 eV/Å. Atoms tagged 0 stayed where the potentials put them, and those tagged 2 moved as one body. The undoped stacks' and crystalline oxides' values were calculated beforehand in the DFT code, with the same PAW files. A threshold shift is the vacuum step of a blank, which is the same stack with a layer of HfO₂, less this stack's.", "check_against_measurements": "This method missed its check: for six elements, differences between mean shifts were 0.32 V off, where 0.25 was allowed and predicting no change gives 0.44. That supports a large change's direction, and not its size. The other quantities are unchecked. No measured shift was compared for Li. Measured with Sc alone, in other stacks: −0.05 V for a whole film of its oxide, with fixed charge taken out (Adachi et al., ECS Transactions 11(4), 157, 2007).", "limits": "There is no silicon channel, gate metal or fixed charge, and the layer was put at the interface by hand. The potentials have no explicit long-range electrostatics. PET-MAD's energies favour large dipoles more than r²SCAN's do, so it probably exaggerates differences between layers. The slab's free faces can set its gap. The melt's height is fixed by an assumed volume for each oxide, which the added thickness mostly repeats.", "note": "This is one small glass. Its step scatters from glass to glass by 0.6 to 1.2 V, depending on the layer, so only the mean of many is a prediction. A state's shares are as the DFT code divides it among the atoms, and another division would give other shares.", "zero_of_the_shifts": "The blank only adds HfO₂ to HfO₂, which should shift nothing, yet its vacuum step lies 0.26 ± 0.05 V from that of the stack with no layer, for an unknown cause. So the zero of these shifts is unsure by about that much, and those from the blank were mostly more negative than the measured ones.", "threshold_shift_of_all_cells_V": {"mean": -0.676, "standard_error": 0.066, "cells": 127, "mean_from_the_stack_with_no_layer": -0.414}, "r2SCAN": {"vacuum_step_hafnia_less_silica_eV": -1.069, "slab_gap_eV": 4.326, "highest_filled_state_shares": {"Si": 0.0, "O": 0.95, "Hf": 0.05, "Li": 0.0, "Sc": 0.0}, "lowest_empty_state_shares": {"Si": 0.01, "O": 0.34, "Hf": 0.29, "Li": 0.01, "Sc": 0.36}, "threshold_shift_V": -0.625, "largest_force_left_eV_per_angstrom": 0.359, "dopants": {"Li": {"effective_coordination_number": 3.0, "oxygen_bond_angstrom": 1.961, "share_of_its_oxygens_on_Si": 0.75, "share_of_its_oxygens_on_Hf": 0.44}, "Sc": {"effective_coordination_number": 4.97, "oxygen_bond_angstrom": 2.092, "share_of_its_oxygens_on_Si": 0.45, "share_of_its_oxygens_on_Hf": 0.64}}, "Si_O_Si_bridges": 42, "oxygens_on_one_Si": 12, "O_O_bonds": 0}, "structure_from_the_learned_potentials": {"cell_angstrom": [10.5, 10.5, 28.0], "elements": "Si O O O O O Si O O O O O Si Si O Si O O O Si O O O Si O Si Si Si O O Si Si O Si Si Si O O O Si Si O Si O O Si O O O O O Si O Si O O O O Si O Si O Si O O O O O O O O O O O O O O O Hf Hf O O O O O Hf Hf Hf Hf O O O O O O O Hf O Hf Hf O Hf O Hf Hf O O O O O Hf O O O O O O Hf O O O Hf O O Hf Hf O Hf O O Hf O Hf Hf O Hf O O O O O O Hf Hf Li Li O Li Li Sc Li O Li O O O O Sc", "tags": "11011111001111111000010010000111011000100000100000101010101000101110011111122212122121211121221121222221222111211212211212111112221221221112221111111111111111", "positions_angstrom": [[0.142, 1.26, 11.849], [0.66, 2.019, 18.153], [5.498, 1.942, 7.915], [5.137, 8.344, 11.949], [5.863, 4.996, 14.496], [4.039, 6.733, 10.304], [2.519, 6.526, 9.648], [2.56, 2.212, 14.708], [8.62, 5.064, 6.816], [3.021, 6.167, 8.122], [4.086, 1.67, 12.583], [7.84, 3.798, 13.274], [6.317, 9.13, 11.075], [8.802, 2.625, 13.854], [6.099, 5.797, 12.042], [0.456, 9.506, 13.746], [7.747, 8.688, 11.579], [2.45, 4.68, 5.913], [6.457, 4.384, 8.145], [3.416, 8.642, 6.377], [3.221, 0.674, 7.555], [8.075, 5.785, 9.424], [1.993, 8.897, 7.173], [6.089, 3.212, 7.093], [0.914, 8.788, 18.187], [8.752, 9.887, 7.438], [2.376, 6.126, 6.607], [6.188, 8.374, 7.928], [5.011, 3.895, 6.09], [3.921, 1.512, 10.022], [2.229, 5.457, 12.504], [5.035, 1.617, 11.234], [9.232, 0.253, 6.138], [7.027, 5.248, 13.412], [8.62, 0.177, 15.312], [0.744, 7.982, 7.699], [3.233, 3.182, 7.908], [9.786, 8.64, 7.61], [1.257, 7.558, 9.251], [7.53, 5.58, 7.932], [8.826, 3.444, 6.717], [0.48, 1.343, 7.756], [0.002, 1.269, 6.196], [3.533, 9.895, 5.346], [1.885, 5.635, 10.886], [3.462, 3.5, 6.309], [7.404, 2.807, 6.245], [4.726, 8.61, 7.31], [8.807, 0.345, 8.757], [3.287, 2.171, 5.402], [1.007, 5.705, 13.478], [3.953, 1.818, 8.457], [1.414, 2.088, 12.329], [2.821, 0.724, 5.949], [2.993, 4.042, 12.77], [9.991, 2.781, 5.789], [6.131, 2.739, 11.036], [9.069, 2.975, 8.259], [4.764, 6.767, 11.773], [6.768, 6.92, 7.51], [9.789, 1.638, 8.816], [0.836, 6.633, 6.769], [2.768, 2.481, 13.124], [7.237, 9.408, 7.264], [5.957, 0.225, 11.295], [10.386, 1.64, 10.299], [9.206, 1.768, 12.489], [3.229, 7.18, 5.696], [1.272, 0.677, 5.435], [10.087, 0.122, 14.607], [8.173, 6.286, 13.827], [6.127, 8.685, 9.514], [8.757, 5.521, 19.012], [8.856, 1.899, 19.046], [1.123, 3.993, 16.765], [10.013, 5.455, 22.605], [1.956, 5.461, 22.644], [7.524, 3.713, 20.836], [1.018, 2.147, 15.983], [0.808, 0.205, 22.224], [6.197, 0.6, 16.802], [10.05, 3.704, 20.647], [1.957, 8.954, 22.644], [10.126, 2.922, 14.705], [4.758, 5.467, 22.586], [10.314, 0.109, 18.438], [3.388, 8.96, 21.109], [10.251, 3.771, 18.52], [2.262, 5.58, 17.308], [3.663, 8.999, 19.065], [4.759, 1.966, 22.587], [1.916, 9.266, 14.424], [10.05, 7.207, 20.648], [4.799, 7.212, 20.627], [1.198, 0.212, 16.695], [6.064, 5.495, 18.778], [8.641, 5.462, 21.132], [3.565, 7.249, 17.021], [8.641, 1.963, 21.131], [0.808, 7.207, 22.226], [7.526, 7.214, 20.836], [6.049, 0.215, 22.219], [4.758, 8.964, 22.583], [2.223, 8.963, 16.546], [0.81, 3.706, 22.226], [2.27, 0.207, 20.826], [4.798, 3.71, 20.631], [6.312, 3.648, 16.975], [7.907, 1.584, 14.781], [3.514, 5.405, 18.991], [6.051, 3.714, 22.219], [6.107, 2.002, 18.931], [9.011, 8.979, 18.978], [7.198, 5.464, 22.649], [3.633, 2.0, 18.818], [2.273, 3.71, 20.829], [10.013, 8.963, 22.603], [5.948, 9.12, 16.164], [8.786, 3.71, 17.139], [1.96, 1.956, 22.644], [6.192, 6.939, 16.662], [6.051, 7.214, 22.216], [6.042, 8.948, 18.215], [7.673, 9.414, 15.064], [4.941, 7.296, 18.571], [7.531, 5.398, 17.377], [3.99, 9.952, 16.664], [3.39, 1.959, 21.112], [7.201, 1.966, 22.654], [7.522, 0.216, 20.837], [4.851, 3.732, 18.498], [7.198, 8.966, 22.65], [3.389, 5.462, 21.111], [4.79, 0.28, 18.477], [2.27, 7.21, 20.824], [8.64, 8.965, 21.13], [4.883, 8.2, 14.752], [9.066, 6.662, 16.718], [3.912, 4.588, 16.565], [4.797, 0.213, 20.63], [10.018, 1.956, 22.6], [10.049, 0.203, 20.645], [10.034, 7.27, 18.44], [7.486, 2.02, 17.532], [5.118, 3.543, 15.47], [3.66, 8.811, 13.531], [10.074, 8.179, 13.783], [6.786, 4.39, 10.233], [8.167, 8.192, 13.369], [4.716, 6.349, 15.413], [7.556, 1.534, 11.361], [8.958, 0.501, 16.879], [8.404, 7.196, 10.527], [3.536, 6.492, 12.854], [0.786, 5.604, 18.708], [1.204, 7.0, 16.192], [0.452, 10.208, 12.243], [10.164, 6.491, 14.779]]}, "structure_after_r2SCAN": {"cell_angstrom": [10.5, 10.5, 28.0], "elements": "Si O O O O O Si O O O O O Si Si O Si O O O Si O O O Si O Si Si Si O O Si Si O Si Si Si O O O Si Si O Si O O Si O O O O O Si O Si O O O O Si O Si O Si O O O O O O O O O O O O O O O Hf Hf O O O O O Hf Hf Hf Hf O O O O O O O Hf O Hf Hf O Hf O Hf Hf O O O O O Hf O O O O O O Hf O O O Hf O O Hf Hf O Hf O O Hf O Hf Hf O Hf O O O O O O Hf Hf Li Li O Li Li Sc Li O Li O O O O Sc", "tags": "11011111001111111000010010000111011000100000100000101010101000101110011111122212122121211121221121222221222111211212211212111112221221221112221111111111111111", "positions_angstrom": [[0.063, 1.615, 11.768], [0.005, 2.696, 17.817], [5.498, 1.942, 7.915], [5.397, 8.356, 11.943], [5.86, 5.765, 14.405], [3.948, 7.021, 10.231], [2.483, 6.601, 9.611], [2.492, 2.556, 14.676], [8.62, 5.064, 6.816], [3.021, 6.167, 8.122], [3.863, 1.709, 12.588], [7.688, 4.199, 13.153], [6.367, 9.267, 10.986], [8.596, 2.949, 13.603], [5.926, 5.81, 11.808], [0.175, 9.812, 13.542], [7.883, 9.031, 11.341], [2.45, 4.68, 5.913], [6.457, 4.384, 8.145], [3.416, 8.642, 6.377], [3.221, 0.674, 7.555], [8.061, 5.826, 9.428], [1.993, 8.897, 7.173], [6.089, 3.212, 7.093], [0.188, 9.42, 17.965], [8.752, 9.887, 7.438], [2.376, 6.126, 6.607], [6.188, 8.374, 7.928], [5.011, 3.895, 6.09], [3.836, 1.55, 10.021], [2.222, 5.62, 12.473], [4.901, 1.672, 11.264], [9.232, 0.253, 6.138], [6.904, 5.636, 13.18], [8.151, 0.545, 14.926], [0.744, 7.982, 7.699], [3.233, 3.182, 7.908], [9.786, 8.64, 7.61], [1.214, 7.586, 9.243], [7.53, 5.58, 7.932], [8.826, 3.444, 6.717], [0.48, 1.343, 7.756], [0.002, 1.269, 6.196], [3.533, 9.895, 5.346], [1.91, 5.687, 10.855], [3.462, 3.5, 6.309], [7.404, 2.807, 6.245], [4.726, 8.61, 7.31], [8.807, 0.345, 8.757], [3.287, 2.171, 5.402], [1.029, 5.906, 13.468], [3.953, 1.818, 8.457], [1.255, 2.525, 12.331], [2.821, 0.724, 5.949], [3.092, 4.251, 12.762], [9.991, 2.781, 5.789], [5.961, 2.832, 11.124], [9.069, 2.975, 8.259], [4.729, 6.946, 11.64], [6.768, 6.92, 7.51], [9.789, 1.638, 8.816], [0.836, 6.633, 6.769], [2.665, 2.73, 13.09], [7.237, 9.408, 7.264], [5.849, 0.313, 11.271], [10.5, 1.864, 10.199], [9.07, 2.174, 12.219], [3.229, 7.18, 5.696], [1.272, 0.677, 5.435], [9.577, 0.269, 14.269], [8.101, 6.675, 13.251], [6.056, 8.769, 9.473], [8.023, 6.137, 18.405], [8.126, 2.607, 18.497], [0.456, 4.678, 16.307], [9.207, 6.103, 22.024], [1.15, 6.108, 22.064], [6.718, 4.36, 20.256], [0.843, 2.723, 15.891], [0.002, 0.853, 21.644], [5.634, 1.178, 16.283], [9.244, 4.352, 20.067], [1.151, 9.602, 22.064], [9.9, 3.061, 14.522], [3.951, 6.114, 22.005], [9.635, 0.703, 18.012], [2.582, 9.607, 20.529], [9.509, 4.449, 17.966], [1.637, 6.196, 16.861], [2.804, 9.641, 18.398], [3.953, 2.614, 22.007], [1.512, 9.784, 14.405], [9.244, 7.854, 20.068], [3.993, 7.859, 20.047], [0.655, 0.815, 16.476], [5.393, 6.064, 18.171], [7.835, 6.11, 20.552], [3.026, 7.817, 16.462], [7.834, 2.61, 20.551], [0.002, 7.855, 21.646], [6.72, 7.862, 20.256], [5.243, 0.862, 21.639], [3.952, 9.612, 22.003], [1.688, 9.541, 16.511], [0.003, 4.354, 21.646], [1.464, 0.854, 20.246], [3.992, 4.358, 20.051], [5.632, 4.177, 16.424], [7.512, 1.926, 14.284], [2.852, 6.059, 18.461], [5.244, 4.361, 21.638], [5.396, 2.615, 18.364], [8.246, 9.561, 18.404], [6.392, 6.112, 22.068], [2.881, 2.656, 18.08], [1.466, 4.358, 20.249], [9.207, 9.61, 22.023], [5.45, 9.702, 15.754], [8.129, 4.3, 16.475], [1.153, 2.604, 22.063], [5.62, 7.649, 16.249], [5.244, 7.862, 21.636], [5.304, 9.611, 17.852], [7.185, 9.8, 14.694], [4.348, 7.854, 18.047], [6.839, 5.964, 16.682], [3.443, 10.607, 16.098], [2.583, 2.607, 20.532], [6.394, 2.614, 22.074], [6.716, 0.864, 20.257], [4.184, 4.335, 17.908], [6.391, 9.613, 22.069], [2.582, 6.109, 20.531], [4.149, 0.945, 17.889], [1.463, 7.857, 20.244], [7.834, 9.613, 20.55], [4.405, 8.907, 14.306], [8.466, 7.134, 16.104], [3.287, 5.211, 16.029], [3.991, 0.86, 20.05], [9.211, 2.604, 22.02], [9.242, 0.85, 20.064], [9.344, 7.861, 17.876], [6.85, 2.618, 16.964], [4.491, 4.198, 14.954], [3.208, 10.47, 14.169], [9.983, 8.4, 13.362], [6.672, 4.498, 10.284], [8.043, 8.578, 13.129], [4.19, 7.06, 14.858], [7.406, 1.608, 11.302], [8.352, 1.021, 16.461], [8.472, 7.231, 10.63], [3.523, 6.683, 12.763], [0.105, 6.218, 18.264], [0.5, 7.709, 16.041], [0.368, 10.579, 12.104], [9.856, 6.814, 14.464]]}, "run_times": ["melt and quench of 2 cells with the learned potential PET-MAD, 64 runs (158 atoms): 2,094 to 6,253 s each on 4 vCPUs (AMD EPYC, Intel Xeon).", "r²SCAN relaxation, 127 runs (158 atoms): 86 to 1,004 s each on 16 vCPUs (AMD EPYC, Intel Xeon).", "HSE06 single point, 4 runs (158 atoms): 359 to 595 s each on 16 vCPUs (AMD EPYC, Intel Xeon)."]}